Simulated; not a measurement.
{"formula": "Ni4IrPt5", "space_group": "P4/mmm", "property": "magnetic ground state among collinear orders", "method": {"name": "r²SCAN", "program": "dft", "known_error": "On metals of V to Ni other than oxides and halides in our tests, it told rightly whether a magnet has a net moment or is an antiferromagnet in 82 of 96, made strong magnets' net moments 14% too large on average, and gave moments to 13 of 22 that have no magnetic order. Its competing phases and elements may have used any of our builds. Put on one zero, their energies agreed within 0.13 meV per atom in nine of ten, but about one magnetic run in fifty ended in another state."}, "notes": ["The moments are spins alone, and a site's is that within a sphere whose radius is about 0.4 of its atom's shortest bond.", "A label such as Ni1 counts that element's sites, in the structure's order.", "The values with spin–orbit coupling rest on a further run, with no atom moved and the spins started along c. All the others leave it out.", "Moments that are too large can reverse the polarisation's sign, as they do in iron.", "In our tests r²SCAN made most magnetic metals' net moments too large, a few by over half. A weak moment can be several times too large, and even a large one may not be real."], "caution": "Some of these results are doubtful; see the notes after them.", "values": {"magnetic_order": "ferromagnetic", "kind_of_order_is_decided_in_this_method": false, "net_moment_μB_per_formula_unit": 5.01, "magnetisation_T": 0.43, "site_moments_μB": {"Ni1": 0.95, "Ni2": 0.98, "Ir": -0.1, "Pt1": 0.41, "Pt2": 0.19, "Pt3": 0.4}, "spin_polarisation_at_fermi_level_percent": -36, "with_spin_orbit": {"sizes_of_spin_moments_μB": {"Ni": 0.89, "Ir": 0.13, "Pt": {"from": 0.16, "to": 0.38}}, "net_spin_moment_μB_per_formula_unit": 4.56}, "without_it_on_the_same_k_points": {"sizes_of_spin_moments_μB": {"Ni": 0.93, "Ir": 0.29, "Pt": {"from": 0.12, "to": 0.39}}, "net_spin_moment_μB_per_formula_unit": 4.5}, "list_of_orders": [{"order": "the ground state's order", "energy_meV_per_magnetic_atom": -0.2}, {"order": "parallel spins", "energy_meV_per_magnetic_atom": 0}, {"order": "spins opposed in all of the Ni1–Ni1 pairs at 2.72 Å, all of the Ni1–Ni2 pairs at 3.56 Å and all of the Ir–Ni1 pairs at 3.76 Å (0.4 μB on Ir and no moment on Pt)", "energy_meV_per_magnetic_atom": 26}]}, "structure": {"cell": {"a": 2.717, "c": 18.206}, "sites": [["Ni", "2g", 0, 0, 0.2066], ["Ni", "2g", 0, 0, 0.4022], ["Ir", "1a", 0, 0, 0], ["Pt", "1d", 0.5, 0.5, 0.5], ["Pt", "2h", 0.5, 0.5, 0.1086], ["Pt", "2h", 0.5, 0.5, 0.3042]], "relaxed_in": "r²SCAN", "starting_structure": "a calculated one from the Alexandria database"}, "ground_state": {"method": "r²SCAN", "program": "dft", "energy_above_hull_meV_per_atom": 45}, "notes_on_the_results": {"notes": ["By their coarse meshes of k-points, the list's energies can be several meV off.", "The polarisation is averaged over about 0.1 eV, and is negative since it favours the minority spin.", "The magnetic order is undecided, since the lowest states are too close to rank with confidence. One of them has opposed spins and no net moment, and the values are for another.", "No state is clearly lower than this one, of those found from 42 collinear starts. The list's distances and energies, per Ni, are from rougher runs with fewer k-points, on the structure relaxed from parallel spins. With the full k-points, and relaxed only where that promised a gain, the best other state lies 0.1 meV per Ni lower. That is so slight that parallel spins are shown by convention. The list leaves out further states, from +31 up."]}}